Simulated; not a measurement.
{"formula": "LaSi", "space_group": "Pnma", "property": "phonon spectrum", "method": {"name": "harmonic phonons by finite displacements in r²SCAN", "program": "The DFT code for the forces and phonopy 4.13 for the interpolation, with our own scripts for the force constants and sums", "known_error": "In our tests on crystals that r²SCAN makes magnetic metals, the highest optical frequency at Γ, without any longitudinal shift, was typically 4% from the measured one and at worst 19% (12 crystals), but it gave a stable ferromagnet (hcp Co) a large imaginary mode in two programs."}, "notes": ["The force constants are from frozen waves at 10 distinct wavevectors, on a superlattice that is at least 14 Å across.", "The electrons are smeared by 0.15 eV, which weakens any anomaly that comes from the Fermi surface.", "The sums over the modes are given whether or not the crystal survives to each temperature, and leave out anharmonicity, thermal expansion, the electrons' part and the spins' part.", "The k-points can move a metal's low modes far: in our tests a denser mesh raised one by half in one metal, and made a large imaginary one real in another.", "The spectrum is that of this magnetic state, and weak moments that the real metal lacks could hide an instability.", "An instability that the Fermi surface causes between the calculated wavevectors could be missed, as could a weak one to a uniform strain.", "The Debye temperature is that of a Debye spectrum with the same mean frequency, and can lie far from the usual one, which rests on the sound waves.", "The dispersion's lines are in the reciprocal axes of the conventional cell, and run from Γ up to the wave that doubles the primitive cell. A point with * is interpolated, which is least sure for the lowest branches, and can make a real mode imaginary.", "Wavevectors q are in the reciprocal axes of the conventional cell."], "caution": "The crystal's structure or ground state is in some doubt; see the notes after the results.", "values": {"has_imaginary_modes": false, "highest_frequency_cm-1": 305, "optical_frequencies_at_gamma_cm-1": [87, 88, 91, 94, 104, 105, 106, 111, 120, 180, 183, 188, 199, 233, 237, 244, 246, 272, 282, 297, 300], "frequencies_at_zone_boundary_cm-1": {"q = (1/2, 0, 0)": [49, 49, 63, 63, 83, 83, 98, 98, 105, 105, 108, 108, 178, 178, 194, 194, 238, 238, 245, 245, 279, 279, 300, 300], "q = (0, 0, 1/2)": [65, 65, 69, 69, 92, 92, 99, 99, 102, 102, 111, 111, 177, 177, 196, 196, 230, 230, 244, 244, 282, 282, 297, 297], "q = (1/2, 0, 1/2)": [70, 70, 76, 76, 86, 86, 94, 94, 96, 96, 116, 116, 174, 174, 196, 196, 232, 232, 238, 238, 282, 282, 299, 299], "q = (0, 1/2, 0)": [86, 86, 92, 92, 97, 97, 113, 113, 113, 113, 118, 118, 194, 194, 197, 197, 233, 233, 234, 234, 279, 279, 284, 284], "q = (1/2, 1/2, 0)": [87, 87, 87, 87, 103, 103, 103, 103, 119, 119, 119, 119, 198, 198, 198, 198, 233, 233, 233, 233, 283, 283, 283, 283], "q = (1/2, 1/2, 1/2)": [89, 89, 89, 89, 110, 110, 110, 110, 115, 115, 115, 115, 197, 197, 197, 197, 232, 232, 232, 232, 283, 283, 283, 283], "q = (0, 1/2, 1/2)": [90, 90, 91, 91, 105, 105, 107, 107, 114, 114, 120, 120, 194, 194, 198, 198, 232, 232, 232, 232, 277, 277, 287, 287]}, "dispersion_cm-1": {"(ζ, 0, 0)": {"ζ = 0": [0, 0, 0, 87, 88, 91, 94, 104, 105, 106, 111, 119, 180, 183, 188, 199, 233, 237, 244, 246, 272, 282, 297, 300], "ζ = 1/8*": [12, 17, 24, 81, 88, 92, 95, 104, 104, 106, 111, 118, 179, 182, 188, 199, 233, 238, 243, 246, 273, 282, 298, 300], "ζ = 1/4*": [24, 33, 46, 71, 86, 90, 99, 103, 105, 105, 109, 113, 179, 181, 190, 198, 234, 240, 242, 247, 275, 281, 298, 301], "ζ = 3/8*": [37, 49, 60, 67, 76, 92, 98, 99, 105, 105, 108, 109, 178, 179, 192, 196, 236, 240, 243, 246, 277, 281, 299, 301], "ζ = 1/2": [49, 49, 63, 63, 83, 83, 98, 98, 105, 105, 108, 108, 178, 178, 194, 194, 238, 238, 245, 245, 279, 279, 300, 300]}, "(0, ζ, 0)": {"ζ = 0": [0, 0, 0, 87, 88, 91, 94, 104, 105, 106, 111, 119, 180, 183, 188, 199, 233, 237, 244, 246, 272, 282, 297, 300], "ζ = 1/8*": [27, 33, 48, 88, 91, 91, 95, 99, 105, 109, 114, 116, 182, 184, 194, 199, 234, 237, 244, 244, 271, 277, 300, 301], "ζ = 1/4*": [51, 62, 86, 91, 92, 93, 95, 102, 107, 110, 112, 119, 185, 185, 202, 204, 234, 236, 240, 242, 268, 270, 296, 305], "ζ = 3/8*": [73, 84, 88, 91, 93, 104, 106, 109, 110, 112, 113, 120, 188, 189, 203, 205, 232, 235, 235, 237, 268, 272, 289, 300], "ζ = 1/2": [86, 86, 92, 92, 97, 97, 113, 113, 113, 113, 118, 118, 194, 194, 197, 197, 233, 233, 234, 234, 279, 279, 284, 284]}, "(0, 0, ζ)": {"ζ = 0": [0, 0, 0, 87, 88, 91, 94, 104, 105, 106, 111, 119, 180, 183, 188, 199, 233, 237, 244, 246, 272, 282, 297, 300], "ζ = 1/8*": [18, 19, 33, 86, 87, 93, 95, 101, 104, 106, 110, 120, 179, 182, 188, 199, 232, 236, 245, 245, 273, 282, 297, 300], "ζ = 1/4*": [36, 36, 61, 82, 89, 94, 95, 97, 103, 105, 107, 120, 179, 180, 191, 198, 231, 234, 245, 245, 275, 283, 297, 299], "ζ = 3/8*": [52, 53, 73, 83, 85, 92, 99, 99, 100, 104, 104, 118, 178, 178, 193, 197, 230, 231, 244, 245, 279, 283, 297, 298], "ζ = 1/2": [65, 65, 69, 69, 92, 92, 99, 99, 102, 102, 111, 111, 177, 177, 196, 196, 230, 230, 244, 244, 282, 282, 297, 297]}}, "density_of_states": {"bin_width_cm-1": 20, "percent_of_modes": [0, 1, 2, 6, 18, 23, 0, 0, 2, 10, 5, 13, 3, 7, 7, 3]}, "mean_frequency_cm-1": 167, "mean_frequency_by_element_cm-1": {"La": 102, "Si": 232}, "debye_temperature_of_the_mean_frequency_K": 320, "widest_gap_cm-1": 54, "branch_groups": [{"branches": 12, "range_cm-1": [0, 120], "kinetic_energy_percent": {"La": 95}}, {"branches": 4, "range_cm-1": [174, 206], "kinetic_energy_percent": {"Si": 91}}, {"branches": 4, "range_cm-1": [229, 247], "kinetic_energy_percent": {"Si": 95}}, {"branches": 4, "range_cm-1": [266, 305], "kinetic_energy_percent": {"Si": 99}}], "zero_point_energy_meV_per_atom": 31.0, "vibrational_free_energy_meV_per_atom": {"50 K": 30, "100 K": 26, "200 K": 7, "298 K": -24, "600 K": -160, "1000 K": -400}, "vibrational_entropy_J_per_K_mol_atoms": {"50 K": 3.7, "100 K": 11.8, "200 K": 25.1, "298 K": 34.2, "600 K": 51.0, "1000 K": 63.6}, "isochoric_heat_capacity_J_per_K_mol_atoms": {"50 K": 7.7, "100 K": 15.8, "200 K": 21.8, "298 K": 23.4, "600 K": 24.5, "1000 K": 24.8}, "isochoric_specific_heat_at_298_K_J_per_g_K": 0.28, "mean_on_site_force_constant_N_per_m": {"La": 93, "Si": 93}, "rms_displacement_along_one_axis_at_298_K_Å": {"La": 0.082, "Si": 0.088}, "rms_displacement_along_one_axis_at_0_K_Å": {"La": 0.036, "Si": 0.053}, "rms_displacement_by_axis_at_298_K_Å": {"La": {"a": 0.082, "b": 0.081, "c": 0.084}, "Si": {"a": 0.087, "b": 0.083, "c": 0.094}}}, "measured": ["Measured: Debye temperature 317 K (ceramic, calorimetric, heat capacity)."], "structure": {"cell": {"a": 8.463, "b": 4.026, "c": 6.082}, "sites": [["La", "4c", 0.18, 0.25, 0.1142], ["Si", "4c", 0.0316, 0.25, 0.6138]], "relaxed_in": "r²SCAN", "starting_structure": "a measured one from the Crystallography Open Database"}, "ground_state": {"method": "r²SCAN", "program": "dft", "energy_above_hull_meV_per_atom": 0, "magnetic_order": "antiferromagnetic"}, "notes_on_the_results": {"notes": ["The zone's boundary is listed only where a wave doubles the cell. The softest mode there has 84% of its kinetic energy on La and 16% on Si, and moves the atoms mostly along c.", "The forces are those of its calculated antiferromagnetic order at 0 K.", "The remaining notes are on the crystal's structure and ground state.", "DFT often gives a metal weak moments that the real one lacks, so this one's may not be real."]}, "run_times": {"this_property": ["r²SCAN single point, 45 runs (spin-polarised): from 53 s (8 atoms, 512 k-points) to 14 min (32 atoms, 128 k-points) on 16 vCPUs, summing to 2.8 h.", "phonopy, phonon spectrum and thermal properties from given force constants (8 atoms): 1 s on 4 vCPUs (AMD EPYC).", "phonopy, phonon density of states from given force constants (8 atoms): 1 s on 4 vCPUs (AMD EPYC).", "phonopy, phonon dispersion from given force constants (8 atoms): 1 s on 4 vCPUs (AMD EPYC).", "Together these used 45 vCPU-hours."]}}